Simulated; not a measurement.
{"formula": "FeTi3(PO4)6", "space_group": "R3", "property": "orbital make-up of the electronic states", "method": {"name": "r²SCAN+U (U = 2.5 eV on Fe and 1.4 eV on Ti), with Löwdin's projections of the states", "program": "our DFT code", "known_error": "In our tests on eleven compounds of Cr to Ni, VASP's U, which acts on other orbitals than our DFT code's, gave the d states 1 to 9 points more of the valence edge, in one made the lowest empty state another band's, and moved the d states' centre up by up to 0.4 eV and the anion's p down by up to 0.6 in the five where those were compared, while another choice of orbitals often changes a share by 10 to 60% of itself."}, "notes": ["Our DFT code projects the states on free atoms' orbitals, made orthogonal by Löwdin's method, and our own script averages over energy, so counts and shares are approximate.", "A shell's centre is the mean energy of the middle 80% of its filled states, over all its element's atoms, and its marks are the means around their 10% and 90% points. Its count includes its share of the bonds, so a formally empty shell has one too.", "What a shell has below the lowest energy that is counted, as in the 2s bands of N, O and F, is left out, so its count can be short.", "Energies are from the valence-band top, and states are counted down to −12 eV. A shell may have gaps between its marks, so its centre is a mean and needn't be a level. Weight in a distant band can pull a mark far out, and the centre too.", "The U lowers the filled states of the shell that it acts on and raises the empty ones, so these figures depend on its size.", "The shares of the highest filled and the lowest empty state are means over any states that are degenerate with them. Those within 0.3 eV can differ, since a flatter band nearby can outweigh that state.", "The rest of the states lies in shells that aren't named, such as most elements' outer s, or in no orbital, as between the atoms. Most metals' empty p shells aren't projected on, so their neighbours' counts and shares take in part of that weight.", "The remaining notes are on the crystal's structure and ground state.", "In our tests on oxides, the gap in r²SCAN with a U missed measured ones by 0.5 eV on average, and was about as often too wide as too narrow.", "r²SCAN+U can choose the wrong magnetic order, or give one to a crystal that really has none."], "caution": "The crystal's structure or ground state is in some doubt; see the notes after the results.", "values": {"filled_shells": {"Fe 3d": {"electrons_per_atom": 5.6, "centre_eV": -5.43, "lower_mark_eV": -7.7, "upper_mark_eV": -1.7}, "Ti 3d": {"electrons_per_atom": 1.9, "centre_eV": -3.95, "lower_mark_eV": -7.2, "upper_mark_eV": -1.2}, "P 3p": {"electrons_per_atom": 1.0, "centre_eV": -5.04, "lower_mark_eV": -6.4, "upper_mark_eV": -2.2}, "O 2p": {"electrons_per_atom": 4.9, "centre_eV": -2.87, "lower_mark_eV": -6.5, "upper_mark_eV": -0.5}}, "shares_within_0.3_eV_of_the_valence_band_top_percent": {"O 2p": 97, "Fe 3d": 1, "Ti 3d": 1, "the rest": 1}, "shares_within_0.3_eV_of_the_conduction_band_bottom_percent": {"O 2p": 98, "Ti 3d": 1, "the rest": 1}, "shares_of_the_highest_filled_state_percent": {"O 2p": 99, "the rest": 1}, "shares_of_the_lowest_empty_state_percent": {"O 2p": 96, "Ti 3d": 1, "P 3p": 1, "the rest": 1}, "other_spins_edge_below_the_valence_band_top_eV": 0.16, "other_spins_edge_above_the_conduction_band_bottom_eV": 3.32, "top_and_bottom_have_opposite_spins": false}, "structure": {"cell": {"a": 8.565, "c": 21.805}, "sites": [["Fe", "3a", 0, 0, -0.0004], ["Ti", "3a", 0, 0, 0.2181], ["Ti", "3a", 0, 0, 0.4967], ["Ti", "3a", 0, 0, 0.7158], ["P", "9b", 0.0002, 0.2849, 0.1079], ["P", "9b", -0.0028, 0.7164, 0.607], ["O", "9b", 0.0023, 0.8165, 0.2682], ["O", "9b", 0.0029, 0.8181, 0.5492], ["O", "9b", 0.0598, 0.2103, 0.7641], ["O", "9b", 0.0429, 0.2079, 0.0512], ["O", "9b", 0.1756, 0.7115, 0.3299], ["O", "9b", 0.1464, 0.4819, 0.1143], ["O", "9b", 0.1552, 0.4766, 0.8318], ["O", "9b", 0.1825, 0.7351, 0.6168]], "relaxed_in": "r²SCAN+U (U = 2.5 eV on Fe and 1.4 eV on Ti)", "starting_structure": "a calculated one from the Materials Project"}, "ground_state": {"method": "r²SCAN+U", "program": "our DFT code", "energy_above_hull_meV_per_atom": 90, "magnetic_order": "ferromagnetic"}, "notes_on_the_results": {"notes": ["The remaining notes are on the crystal's structure and ground state.", "The Fe ions lie on a symmetry axis and, by a rough count from the net moment, may have their d level partly filled. Uniform strains that split it led to no clearly lower state, but no run started from a Jahn–Teller distortion that alternates from ion to ion. So r²SCAN+U could have missed a gap that needs such a distortion, or an order of the orbitals or charges.", "The electrons with a U may settle in several states, and this is the lowest that a search found in this cell."]}, "run_times": {"this_property": ["Our DFT code, r²SCAN+U single point with density of states (34 atoms, 5×5×5 k-mesh, 8×8×8 k-mesh for the density of states, spin-polarised): 3.6 min on 16 vCPUs (AMD EPYC)."]}}